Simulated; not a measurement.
{"formula": "Mn2Al3Si3O11(OH)3", "space_group": "P2_1/m", "property": "the elastic constants, and the bulk, shear and Young's moduli, in a hybrid", "method": {"name": "small strains in a hybrid, starting from the crystal as relaxed in B3LYP", "program": "dft", "run_in": "B3LYP", "as_run": ["The DFT code strained the relaxed crystal in B3LYP. Its stresses aren't corrected for its coarse k-mesh, since we make no such correction for a magnetic insulator."], "in_general": "The crystal is strained slightly along each independent direction, in the hybrid that relaxed it and its own magnetic order. Each cell's atoms are relaxed on a coarse k-mesh, and r²SCAN's change of stress on a fine one corrects for that, except in a magnetic or correlated insulator, or where a strain nearly closes r²SCAN's gap. The moduli are Hill's means at 0 K. The DFT code relaxes the crystal and each strained cell's atoms, and gives the stresses. Our own scripts combine them and fit the constants.", "caveats": ["This is ideal sursassite. The mineral also holds some Ca, Mg and Fe."]}, "notes": ["The DFT code strained the relaxed crystal in B3LYP. Its stresses aren't corrected for its coarse k-mesh, since we make no such correction for a magnetic insulator."], "values": {"bulk_modulus_in_GPa": 130, "shear_modulus_in_GPa": 77, "Young's_modulus_in_GPa": 193}, "structure": {"cell": {"a": 8.738, "b": 5.794, "c": 9.778, "beta": 109.46}, "sites": [["Mn", "2e", 0.2513, 0.25, 0.3257], ["Mn", "2e", 0.3323, 0.25, 0.6899], ["Al", "2a", 0, 0, 0], ["Al", "2b", 0.5, 0, 0], ["Al", "2c", 0, 0, 0.5], ["H", "2e", 0.0518, 0.25, 0.7278], ["H", "2e", 0.2042, 0.25, 0.9666], ["H", "2e", 0.4499, 0.25, 0.174], ["Si", "2e", 0.6587, 0.25, 0.4894], ["Si", "2e", 0.7059, 0.25, 0.8058], ["Si", "2e", 0.8082, 0.25, 0.1937], ["O", "2e", 0.0603, 0.25, 0.6297], ["O", "2e", 0.0861, 0.25, 0.9249], ["O", "2e", 0.4154, 0.25, 0.0668], ["O", "2e", 0.4965, 0.25, 0.353], ["O", "2e", 0.5696, 0.25, 0.8899], ["O", "2e", 0.5951, 0.25, 0.6324], ["O", "2e", 0.9148, 0.25, 0.0846], ["O", "2e", 0.9472, 0.25, 0.3605], ["O", "4f", 0.1866, 0.5177, 0.1663], ["O", "4f", 0.2272, 0.5143, 0.4993], ["O", "4f", 0.3076, 0.5238, 0.8342]], "relaxed_in": "B3LYP", "starting_structure": "a measured one from the Crystallography Open Database"}, "notes_on_the_results": {"notes": ["Elastic constants in GPa (atoms relaxed under strains of about 1%, x along a and y in the plane of a and b): C₁₁ = 206, C₁₂ = 83.0, C₁₃ = 79.6, C₂₂ = 280, C₂₃ = 55.8, C₃₃ = 266, C₄₄ = 56.7, C₅₅ = 79.8, C₆₆ = 90.3, C₁₅ = 25.6, C₂₅ = 21.8, C₃₅ = −1.8, C₄₆ = 18.3.", "A polycrystal, by Hill's mean: bulk modulus 130 GPa, shear modulus 77.2 GPa, Young's modulus 193 GPa, Poisson's ratio 0.25."]}, "run_times": {"this_calculation": ["B3LYP relaxation in a fixed cell for the elastic constants, 9 runs (50 atoms, 9 k-points, spin-polarised): from 75 s (3 steps) to 4.7 min (7 steps) on 16 vCPUs, summing to 25 min."]}}